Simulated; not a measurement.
{"material": "amorphous Ba₃₇Zr₃₂La₃₁ oxide", "family": "optical oxide films and glasses", "design": {"base": "La", "second": "Zr", "second_percent": 32, "third": "Ba", "third_percent": 37, "fourth": null, "fourth_percent": 0}, "nominal_atomic_percent": {"Ba": 14.95, "La": 12.53, "O": 59.6, "Zr": 12.93}, "method": "The learned potential PET-MAD-S 1.6 cooled 6 melts of about 101 atoms (starting temperature 4400 to 4500 K) at 96 to 99 K/ps, with its pressure corrected to DFT's, to 45% of their starting temperature, and then to 300 K in a few ps. r²SCAN+rVV10 then relaxed each glass's atoms and volume at 0 K. Springs kept the hot anions from pairing. So fast a quench leaves more disorder than a real glass has, and the composition may really crystallise or unmix. VASP then calculated the cells in r²SCAN+rVV10 at one k-point, without spin. A learned potential proposes how the ions follow a strain or a field, and directions in which it slides are pinned. That can leave one cell's modulus a fifth too high. The moduli are Voigt's averages, an upper bound. Neighbours are counted within 1.32 times the cation's usual distance to its three nearest anions, and their means are over the cations. The mean bond length averages each kind of bond's median. The formation energy is from the elements' crystals and molecules, with no correction. The electrons' responses are plain r²SCAN's. The spectrum is of independent electrons on a finer mesh, with the empty bands raised by HSE06's shift. Tauc's line is fitted where α is 30,000 to 200,000 per cm, and no gap is given where it ends well below the cells' lowest transitions. The index is at 633 nm, from ε∞ in a finite field, with that spectrum's dispersion.", "check_against_measurements": {"summary": "Against measurements on dense films and bulk glasses of oxides and oxynitrides, this method's mean error, and its root-mean-square error in a change, were: density 1% low and 5% (45 cases); Young's modulus 18% low and 21% (29 cases); index 1% high and 3% (34 cases); dielectric constant κ 3% low and 37% (76 cases); Tauc gap 13% low and 23% (31 cases, and 1 with no value). Over amorphous materials of all sorts, they were 1% high and 2% for 50 bond lengths, and 1% high and 13% for 53 coordination numbers. No formation energy or thermal conductivity was compared.", "properties": {"density": {"bar": "met", "least_change_taken_as_resolved": "12%"}, "Young's modulus": {"bar": "missed, with an error in a change of 21% (23% among films), against a bar of 11% and 64% for predicting no change", "least_change_taken_as_resolved": "26%"}, "refractive index": {"bar": "missed, with an error in a change of 4.1% among films, against a bar of 3.5% and 19% for predicting no change", "least_change_taken_as_resolved": "7%"}, "dielectric constant κ": {"bar": "missed, with an error in a change of 37% (45% among films), against a bar of 15% and 90% for predicting no change", "least_change_taken_as_resolved": "57%"}, "Tauc gap": {"bar": "missed, with an error in a change of 23%, against a bar of 9% and 39% for predicting no change", "least_change_taken_as_resolved": "26%"}, "mean bond length": {"bar": "missed, with an error in a change of 2.7% among films, against a bar of 2% and 22% for predicting no change", "least_change_taken_as_resolved": "4%"}, "mean coordination number": {"bar": "missed, with an error in a change of 13% (15% among films), against a bar of 10% and 69% for predicting no change", "least_change_taken_as_resolved": "17%"}}}, "known_limit": "In the comparison with measurements, five of nine films with much La or Zr had a calculated κ of 1.6 to 1.8 times the measured one, though two of LaLuO₃ had a third too little. So a rise in κ that comes from adding either may not be real.", "density_g_per_cm3": {"mean": 5.594, "standard_error": 0.021, "cells": 6}, "youngs_modulus_gpa": {"mean": 66.848, "standard_error": 2.479, "cells": 6}, "refractive_index": {"mean": 2.002, "standard_error": 0.004, "cells": 4}, "static_dielectric_constant": {"mean": 20.181, "standard_error": 0.486, "cells": 4}, "tauc_gap_ev": {"mean": 4.981, "standard_error": 0.023, "cells": 4}, "mean_coordination": {"mean": 6.25, "standard_error": 0.022, "cells": 6}, "mean_bond_length_angstrom": {"mean": 2.465, "standard_error": 0.002, "cells": 6}, "formation_energy_ev_per_atom": {"mean": -3.473, "standard_error": 0.004, "cells": 6}, "neighbours": {"Ba": {"O": {"number": 6.744, "median_distance_angstrom": 2.745}}, "La": {"O": {"number": 6.355, "median_distance_angstrom": 2.455}}, "O": {"Ba": {"number": 1.686, "median_distance_angstrom": 2.745}, "La": {"number": 1.342, "median_distance_angstrom": 2.455}, "Zr": {"number": 1.208, "median_distance_angstrom": 2.084}}, "Zr": {"O": {"number": 5.577, "median_distance_angstrom": 2.084}}}, "spectrum": {"note": "Near and below the gap it includes the defect states that so fast a quench leaves.", "photon_energy_ev": [4.0, 4.5, 5.0, 5.5, 6.0, 6.5, 7.0, 7.5, 8.0], "epsilon_2": [0.0, 0.004, 0.061, 0.387, 1.337, 2.756, 4.176, 4.736, 4.783]}, "notes_on_the_results": {"remarks": ["HSE06's highest filled and lowest empty levels at Γ, which may be a defect's, lie 4.43, 4.80, 4.34, 4.65 eV apart in the cells. It puts the six levels on each side of the gap 1.04 eV further apart, on average, than r²SCAN does.", "Tauc's line is fitted to the cells' mean r²SCAN spectrum of independent electrons, raised by that much, where α is 30,000 to 200,000 cm⁻¹. α first reaches 10,000 cm⁻¹ at 5.15 eV and 100,000 cm⁻¹ at 5.80 eV.", "The cells' own indices are 1.998, 2.006, 2.010, 1.992, and those cells' mean density is 5.612 g/cm³."]}, "run_times": ["melt and quench on the learned potential PET-MAD-S 1.6, 6 runs (99 to 104 atoms): 5,095 to 9,331 s each on 4 vCPUs (AMD EPYC, Intel Xeon).", "r²SCAN+rVV10 relaxation in VASP, 6 runs (99 to 104 atoms): 839 to 8,666 s each on 16 vCPUs (AMD EPYC, Intel Xeon).", "r²SCAN response to a field in VASP, 4 runs (99 to 104 atoms): 3,182 to 5,415 s each on 16 vCPUs (AMD EPYC).", "r²SCAN+rVV10 force constants in VASP, 4 runs (99 to 104 atoms): 870 to 1,651 s each on 16 vCPUs (AMD EPYC, Intel Xeon).", "r²SCAN+rVV10 elastic constants in VASP, 6 runs (99 to 104 atoms): 1,480 to 3,115 s each on 16 vCPUs (AMD EPYC, Intel Xeon).", "HSE06 levels in VASP, 4 runs (99 to 104 atoms): 374 to 704 s each on 16 vCPUs (AMD EPYC, Intel Xeon).", "r²SCAN optical spectrum in VASP, 4 runs (99 to 104 atoms): 1,336 to 2,542 s each on 16 vCPUs (AMD EPYC, Intel Xeon)."]}